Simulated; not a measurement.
{"formula": "ScNi2In", "space_group": "P6_3/mmc", "property": "optical response and colour of a metal", "method": {"name": "r²SCAN", "program": "dft", "known_error": "In our tests on 21 metals, its reflectance near 633 nm missed the measured one by 4 percentage points in the median, but by 19 to 28 in copper, TiN and AuAl₂, and in an earlier test by 38 in VN."}, "notes": ["The spectrum is that of independent particles, without local fields or spin–orbit coupling. The free electrons' damping isn't calculated, but taken as 0.1 eV. The transitions between bands are smeared by 0.1 eV, and their lifetimes, which would smooth peaks and dips, are left out.", "A reflectance is a flat surface's at normal incidence, and the colour is that of its mirror reflection in daylight. They and ε are means over polarisations. The film is free-standing and has that mean ε, and the sunlight is AM1.5G. The sphere is far smaller than the wavelength, and a value for a range is a mean over photon energy. The dip is the lowest clear local minimum from 390 to 750 nm, and its place is only rough.", "The lowest plasmon is taken as the first energy at which ε₁ rises through zero with an ε₂ under 2, or under 5 if that zero is sharp. The strongest peak of energy loss can lie far higher. Over 8 eV ε₁ often grazes zero, so the plasmon can be many eV wide, and another zero could have counted. Its energy hasn't been tested against measurement."], "caution": "The crystal's structure or ground state is in some doubt; see the notes after the results.", "values": {"unscreened_plasma_energy_of_free_electrons_eV": 4.48, "least_unscreened_plasma_energy_over_polarisations_eV": 4.16, "polarisation_of_plasmon_and_onset": "across c", "lowest_plasmon_eV": 12.98, "interband_onset_eV": null, "reflectance_percent": {"450 nm": 45, "550 nm": 39, "633 nm": 52, "650 nm": 54}, "permittivity_at_633_nm": {"ε1": -3.6, "ε2": 11}, "dip_in_reflectance": {"wavelength_nm": 530, "reflectance_percent": 38}, "interband_ε2": {"0.5 eV": 72, "0.75 eV": 28, "1 eV": 29, "1.25 eV": 25, "1.5 eV": 17, "2 eV": 10, "3 eV": 13, "5 eV": 6.5}, "plasmonic_quality_−ε1/ε2_at_633_nm": 0.33, "colour_CIELAB": {"L*": 71, "a*": 10, "b*": -3, "C*": 10}, "sunlight_absorbed_by_an_opaque_piece_percent": 41, "daylight_through_a_10_nm_film_percent": 40, "width_of_hyperbolic_range_eV": 0.0, "absorption_of_a_small_sphere_in_water_um2_per_um3": {"400 to 700 nm": 18, "700 to 1350 nm": 6.4}, "mean_interband_ε2_from_800_to_2500_nm": 29}, "structure": {"cell": {"a": 4.306, "c": 7.882}, "sites": [["Sc", "2c", "1/3", "2/3", 0.25], ["Ni", "4f", "1/3", "2/3", 0.5911], ["In", "2a", 0, 0, 0]], "relaxed_in": "r²SCAN", "starting_structure": "a calculated one from the Open Quantum Materials Database"}, "ground_state": {"method": "r²SCAN", "program": "dft", "energy_above_hull_meV_per_atom": 58, "magnetic_order": "none"}, "notes_on_the_results": {"notes": ["The free electrons' plasma energy is 4.48 eV (4.6 across c and 4.2 along c). The plasmon is given for light polarised across c, where the crystal conducts best. That polarisation's ε₁ first rises through zero at 2.26 eV, but with an ε₂ of 10 that is too damped to count as a plasmon. The lowest zero that is sharp, or has little loss, is the plasmon at 12.98 eV.", "Up to 8 eV, the mean ε₂ of the transitions between bands has local peaks of 16 at 3.4 eV and 5.5 at 7.1 eV. For light polarised across c, the ε₂ of the transitions between bands is already over 1 at 0.3 eV, the lowest energy that is looked at, so no onset is given. A clear window, in which it stays under 1 just above the plasmon, is looked for only where the plasmon lies under 5 eV.", "At 633 nm, by axis, ε is −5.1 + 11i across c and −0.40 + 10i along c. Depending on the polarisation, it reflects 56% across c and 43% along c, a contrast of 12 points by the unrounded values.", "Between 0.5 and 5 eV, a small sphere of it in water absorbs with its most prominent peak at 2.17 eV, where its cross-section for each volume is 21 μm² per μm³ and ε is −1.6 + 10i for the polarisation that absorbs most. By 5 eV that cross-section has risen further, to 80. The sphere's plasmon needs ε₁ near −3.5 and a small ε₂.", "From 2.62 eV to 3.08 eV, ε₁ is negative for one polarisation and positive for another, and that is the widest of several such stretches. But to count as hyperbolic it has to be larger in size than ε₂ in both, and no such range is 0.05 eV wide. Within that stretch it comes nearest at 2.76 eV, where ε is −0.66 + 13i across c and 7.8 + 13i along c.", "The remaining notes are on the crystal's structure and ground state.", "Another structure of this formula, one from the Materials Project in space group Fm-3m, lies 51 meV per atom below the crystal."]}, "run_times": {"this_property": ["r²SCAN single point with independent-particle optics (8 atoms, 600 k-points, 131 bands, k·p interpolation between the k-points): 43 s on 4 vCPUs (AMD EPYC)."]}}